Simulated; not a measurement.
{"film": "amorphous In–Ga–Zn oxide (In:Ga:Zn = 2:2:1)", "defect": "a proton", "series": "Protons in whole cells of amorphous In–Ga–Zn oxides, from film to film", "method": "Plane-wave PAW DFT in our DFT code, at the one k-point (¼, ¼, ¼) and at the film's own fixed lattice. r²SCAN found the structures, with the middle of a smooth cutoff at 330 eV in the searches and then at 540 eV. HSE06, DD-PBE0 and HISS are single points at those structures, at 510 eV. DD-PBE0 has 1/ε∞ = 0.278 of exact exchange, by the film's calculated ε∞, and HISS is a double range-separated hybrid. An even number of electrons was relaxed without spin, and then tested for a lower magnetic state in r²SCAN, but not in the hybrids. \"HSE06, relaxed\" has each structure converged again in HSE06. The search alone was at the k-point (½, ½, ½). A site is named by the metals about its O in the perfect film. The proton was relaxed from three starts on every O, and from more on the lower ones, with no anneal of the film. The hydride was relaxed in holes throughout the cell, and again about the lowest. A minimum or a hop wasn't kept if its atoms that move over 0.5 Å are 20 or more, and form a chain across the cell, and so join their own images. A glass can relax for good when it's disturbed. So at low or limiting minima the defect was undone and the film relaxed, and any gain of over 0.05 eV was added back there, and at each minimum that is nearer to that film than to the first. That test can miss a gain, so a low site may still owe some of its depth to one. It can also find a gain that a form hadn't taken, which puts that form too high. At −1, H was also searched throughout the cell as a hydroxyl beside two electrons that metals trap, mostly by drawing two metals together as the O between them made way. That search was at (¼, ¼, ¼), and passed over any form whose undoing left the glass itself lower. Each such form has its own correction for images. It had no hops, so how fast it arises is unknown. Hops between those minima were then tried in rounds, the likeliest to carry the flow first, by nudged elastic bands or from guessed saddles, and each saddle was converged and relaxed down both sides. It gets the lesser of their gains, and lies no lower than either. A converged elastic band also joins its own ends, at its top, and a low one that failed to was run longer, with twice the images. A band can step over a narrow saddle or a gain, or pass through a minimum or a hop that spans the cell, and so may join its ends too low. The search paired only minima whose O lie within 3.5 Å in the perfect film, and tried at most two hops between two O. But the film can shift two O together, so a last stage also allowed pairs whose O lie further apart, and any hop that was guessed to be low. It tried those that were likely to lower the way across, in up to six rounds. The long-range barrier is the top of the lowest way that was found from a site to its own periodic image, over the cell's lowest site, without the zero-point energy. The diffusivity D is that of one defect in equilibrium on the whole periodic network, as the mean of three axes. The search aims at the lowest way in any direction, so D is often that of one channel, which repeats from cell to cell. Rates are from harmonic transition-state theory with quantum modes and no thermal expansion, times Skodje and Truhlar's tunnelling factor for a parabolic barrier. A prefactor is one saddle's rate divided by exp(−barrier/kT), so it includes the zero-point energy, which the barrier leaves out. Every method's rate has r²SCAN's prefactor, in which any other mode within 15 cm⁻¹ of zero counts as 15. The modes are the whole cell's, at the search's settings. A site's share of the time includes its vibrations' free energy, and a rate from the lowest site counts only for that site's share. Only the sites and saddles that matter most were converged at 540 eV, and have their own hybrids and modes. The rest keep the search's energies, moved as those moved on average, though a hybrid can reorder them by a few tenths of an eV. A linear fit of ours, of the hybrids' energies to interatomic distances, then picked any further minima of charge +1 that a hybrid might put under the lowest, and up to three of those were converged too. One was passed over if it lay in another relaxed film, or if its own or a neighbour's undoing showed a gain in r²SCAN, or by that fit one of over half its depth in a hybrid. No value is the fit's. It also picked saddles to converge, where their assumed heights made a hybrid's way across seem too low or too high. A step's free energy is never taken as lower than that of either end. Where unconverged minima more than halved D in that way, the weightiest were converged too. A missed hop would make D too low, and a missed deeper site too high. A real film also has rarer and deeper sites than one cell, and other defects that trap, so fewer defects should move more slowly there. A formation energy has the Fermi level at the same method's conduction edge, with the atoms at rest, counts O from ½O₂ and H from ½H₂, and has Kumagai and Oba's correction for a charge's images, as the mean over the cell's converged structures at that charge. The level is the Fermi level at which the lowest forms that were found at the two charges tie, wherever they lie in the cell. It's counted from that edge, so one in the gap is negative. D at the edge is for the Fermi level at the conduction edge, if the proton freely becomes the cell's lowest hydride or, where that was searched, its lowest hydroxyl beside two trapped electrons, which are assumed not to move. It counts H's own three modes in each. A hydride can in fact hop, which may raise it by several decades where the (+1/−1) level is in the gap, while a lower form at −1 would lower it. In, Ga and Zn count as bonded to O within 2.65, 2.35 and 2.5 Å, and to H within 2.45, 2.2 and 2.25. A bond to O is broken or made if it passes that by 0.15 Å on both sides.", "film's_making": "The film is modelled by 8 cubic, periodic and stoichiometric cells of 168 atoms, with no surface and no hydrogen of their own. A learned potential cooled each from a melt, at 10 K/ps from 1,900 to 700 K, at no pressure. r²SCAN relaxed the cells to zero pressure, though a cube keeps a shear stress of about 1 GPa, and aged them: it put a vacancy (neutral, and +2) or a proton at each O, or a hydride beside each metal atom, relaxed, undid that and relaxed again, and kept any form that was over 0.04 eV lower with no O–O or metal–metal bond. A wider search can still find lower ones. A sputtered or ALD film isn't made so, and its structure may differ.", "known_errors": "In six cells of different compositions, r²SCAN's search went on with more starts at every O and about 70% more hops, but within its limits on which minima it pairs. That moved the barrier by at most 0.04 eV (3%), and D at 300 °C by at most 0.4 of a decade. An anneal by a learned potential, of 32 ps at up to 900 K, then led to a deeper site in two, by 0.12 and 0.18 eV (9 and 15% of the barrier, and about a decade in D), or in all six, by up to 0.5, if changes that span the cell count. In 14 cells the lowest site and the two weightiest saddles were converged again in a cell eight times as large, in r²SCAN at the lower cutoff and with no new search. The heights of 27 saddles moved by 0.12 eV (root mean square; 9% of the mean barrier), and by up to 0.3, while 1 didn't converge. None of those cells was of lowered density. Some of a site's depth in a hybrid may be a gain of the film's that r²SCAN lacks. The remaining tests were of single hops in such films. At the full cutoff and with opposite finite differences, 12 hops' r²SCAN prefactors moved by 0.08 of a decade (root mean square; 20%), but the harmonic approximation itself wasn't tested. At the same structures, 31 r²SCAN barriers differed in VASP by 0.05 eV (root mean square; 6%). Against the RPA at the same structures, 36 barriers of defects with H were on average 12% lower in r²SCAN, and 7 to 8% in HSE06 and DD-PBE0, while HISS's scattered by 12%. For 24 of bare vacancies, the root mean square difference was 5% in HSE06 and DD-PBE0, 10% in r²SCAN and 14% in HISS.", "lab_check": "For H⁺ in crystalline In₂O₃, HSE06's diffusivity at 450 °C was 6 times the measured one, within our bar of 30 times, but its activation energy was 44% (0.21 eV) too high, which misses our bar of 25%. In amorphous InGaZnO₄, HSE06's diffusivity (a geometric mean of eight cells) was off from four measured ones by a factor of 12 (from the logarithms' root mean square), within the bar of 30, being about 12 times too low at 100 °C and 19 times too high at 400. Its activation energy was 54% (0.44 eV) over the slope through those four, which misses the bar of 25%, and the other methods' were 46 to 68% over. The search was widened after the first comparison, in which HSE06 had a factor of 14 and 61%. The four are from one study, by way of a later paper's figure, of films rich in H whose ratio we took to be 1:1:1, and don't lie on one line: deuterium's slope up to 200 °C is 0.89 eV, and H's from 300 °C is 1.29. In crystalline ZnO, where we set no bar as measured slopes disagree, HSE06's diffusivity at 300 °C was about 85 times two measured ones, which traps may lower. Models of films' anneals and transistors' drift that were built on like calculations have missed their tests against measurements.", "cell": {"name": "cell 1", "atoms": "In28 Ga28 Zn14 O98", "side_Å": 12.92, "film's_density_g/cm³": 5.88, "defects_per_cm³": "5e+20"}, "search": "438 relaxations and 375 tried hops (15 of them in the last stage) gave 334 minima and 318 saddles that were kept. Of those, 6 sites and 10 tops were converged at 540 eV and kept, which in r²SCAN at 300 °C have 97% of the defect's time and 73% of the resistance. The main ones are given.", "lowest_sites": [{"site": "O 167 (In3Zn)", "hydrogen": [{"nearest_O_Å": 0.99, "next_O_Å": 1.8, "between_those_O_Å": 2.78, "nearest_O's_metals": "In at 2.32 Å (6 O), In at 2.34 Å (5 O), In at 2.35 Å (6 O)", "Bader_charge_e": 0.61}], "film's_change": {"furthest_move": "Zn by 2.12 Å", "move_over_0.5_Å": "1 Zn, 5 O and 2 In", "bonds_broken": "3 In–O, 1 Ga–O and 2 Zn–O", "bonds_made": "3 In–O and 2 Zn–O"}, "over_the_lowest_eV": {"r²SCAN": 0.0, "HSE06": 0.14, "DD-PBE0": 0.17, "HISS": 0.28, "HSE06, relaxed": 0.14}, "share_of_the_defect's_time_in_r²SCAN": {"100 °C": "44%", "400 °C": "34%"}}, {"site": "O 167 (In3Zn)", "hydrogen": [{"nearest_O_Å": 0.986, "next_O_Å": 1.77, "between_those_O_Å": 2.75, "nearest_O's_metals": "In at 2.23 Å (6 O), In at 2.24 Å (5 O)", "Bader_charge_e": 0.61}], "film's_change": {"furthest_move": "Zn by 1.97 Å", "move_over_0.5_Å": "1 Zn, 4 O and 1 In", "bonds_broken": "2 In–O, 1 Ga–O and 2 Zn–O", "bonds_made": "1 In–O and 2 Zn–O"}, "over_the_lowest_eV": {"r²SCAN": 0.01, "HSE06": 0.13, "DD-PBE0": 0.15, "HISS": 0.23, "HSE06, relaxed": 0.11}, "share_of_the_defect's_time_in_r²SCAN": {"100 °C": "46%", "400 °C": "42%"}}, {"site": "O 88 (InGaZn)", "hydrogen": [{"nearest_O_Å": 0.972, "next_O_Å": 2.37, "between_those_O_Å": 3.31, "nearest_O's_metals": "Ga at 1.98 Å (5 O), Zn at 2.00 Å (4 O), In at 2.29 Å (5 O)", "Bader_charge_e": 0.61}], "film's_change": {"furthest_move": "Ga by 1.04 Å", "move_over_0.5_Å": "1 Ga, 1 Zn and 2 O", "bonds_broken": "1 Ga–O and 1 Zn–O", "bonds_made": "1 Ga–O and 2 Zn–O"}, "over_the_lowest_eV": {"r²SCAN": 0.03, "HSE06": 0.0, "DD-PBE0": 0.0, "HISS": 0.0, "HSE06, relaxed": 0.0}, "share_of_the_defect's_time_in_r²SCAN": {"100 °C": "2%", "400 °C": "4%"}}], "lowest_way_across_in_r²SCAN": {"steps": 26, "sites": "O 103 (InGaZn2), O 86 (In2Ga), O 160 (In3), O 72 (In2Ga), O 138 (In2GaZn), O 71 (In3), O 134 (In3Zn), O 115 (In3), O 82 (InGaZn), O 139 (InGaZn), O 108 (InGaZn), O 156 (InGaZn), O 89 (In2GaZn), O 103 (InGaZn2)"}, "limiting_steps": [{"step": "the proton moves to another O, with its O–H bond whole at the top", "top": "a saddle", "sites": ["In2GaZn", "InGaZn2"], "H_moves_Å": 2.78, "film's_change": {"furthest_move": "O by 0.38 Å"}, "hydrogen": [{"nearest_O_Å": 0.967, "next_O_Å": 2.13, "between_those_O_Å": 2.82, "nearest_O's_metals": "Ga at 1.91 Å (4 O), In at 2.19 Å (5 O)", "Bader_charge_e": 0.55}], "atoms_within_3.5_Å_of_the_moving_H_xyz": "H 0.00 0.00 0.00; O -0.08 -0.71 -0.65; Zn 0.01 0.46 2.05; O -1.60 1.00 1.00; Ga -1.24 -2.12 -0.09; In -1.01 0.45 -2.25; O 1.04 -1.24 2.16; O 1.78 1.88 -1.18; O 1.27 1.96 1.86; Zn 2.29 -1.90 0.88; In -1.57 2.80 -0.12; O -2.82 1.06 -1.21; O -2.96 -1.52 0.22; Ga 1.60 2.97 0.29; Ga -3.41 0.40 0.51", "imaginary_wavenumber_cm⁻¹": 333, "over_the_lowest_site_eV": {"r²SCAN": 1.34, "HSE06": 1.38, "DD-PBE0": 1.41, "HISS": 1.5, "HSE06, relaxed": 1.38}, "prefactor_from_r²SCAN's_lowest_site_THz": {"100 °C": 68.0, "200 °C": 73.0, "300 °C": 77.0, "400 °C": 81.0}, "share_of_the_network's_resistance_in_r²SCAN": {"100 °C": "63%", "400 °C": "23%"}, "sets_the_barrier_in": ["r²SCAN", "HSE06", "DD-PBE0", "HSE06, relaxed"]}, {"step": "the proton moves to another O", "top": "a saddle", "sites": ["InGaZn", "In3"], "H_moves_Å": 1.94, "film's_change": {"furthest_move": "Zn by 1.90 Å", "move_over_0.5_Å": "2 Zn, 1 In and 3 O", "bonds_broken": "1 In–O and 3 Zn–O", "bonds_made": "2 In–O and 2 Zn–O"}, "hydrogen": [{"nearest_O_Å": 1.176, "next_O_Å": 1.31, "between_those_O_Å": 2.48, "nearest_O's_metals": "Ga at 1.89 Å (4 O), In at 2.16 Å (6 O), Zn at 2.40 Å (4 O)", "Bader_charge_e": 0.61}], "atoms_within_3.5_Å_of_the_moving_H_xyz": "H 0.00 0.00 0.00; O 0.56 -0.83 0.62; O -0.48 0.89 -0.83; In 2.22 -0.32 -0.67; In -2.50 0.55 -0.23; Ga 1.49 -0.48 2.23; O -2.28 -1.42 0.50; O 2.04 1.80 -0.53; In 0.13 2.87 -0.12; Zn -0.87 -2.74 0.79; O 1.40 -0.34 -2.70; O -2.21 2.13 1.15; In 0.20 1.44 -2.99; O -1.53 -1.30 -2.74; O 3.13 0.00 1.36", "imaginary_wavenumber_cm⁻¹": 898, "over_the_lowest_site_eV": {"r²SCAN": 1.2, "HSE06": 1.24, "DD-PBE0": 1.28, "HISS": 1.42, "HSE06, relaxed": 1.25}, "prefactor_from_r²SCAN's_lowest_site_THz": {"100 °C": 40.0, "200 °C": 17.0, "300 °C": 11.0, "400 °C": 7.5}, "share_of_the_network's_resistance_in_r²SCAN": {"100 °C": "2%", "400 °C": "12%"}}, {"step": "the proton moves to another O", "top": "a saddle", "sites": ["In2GaZn", "Ga2Zn"], "H_moves_Å": 3.91, "film's_change": {"furthest_move": "Zn by 0.84 Å", "move_over_0.5_Å": "1 Zn and 1 O", "bonds_broken": "1 In–O and 1 Zn–O", "bonds_made": "1 Ga–O"}, "hydrogen": [{"nearest_O_Å": 1.132, "next_O_Å": 1.32, "between_those_O_Å": 2.45, "nearest_O's_metals": "Ga at 1.88 Å (4 O), Ga at 1.88 Å (4 O)", "Bader_charge_e": 0.62}], "atoms_within_3.5_Å_of_the_moving_H_xyz": "H 0.00 0.00 0.00; O 0.85 0.73 -0.18; O -1.06 -0.78 0.09; Zn -1.92 0.59 0.93; Ga 1.22 0.58 -2.02; In -0.76 -1.97 -1.55; Ga 2.16 0.97 1.13; O -0.26 -0.27 -2.76; O -0.88 0.05 2.79; O 2.38 -0.81 1.67; O 0.98 -2.85 -0.36; O 2.49 -0.84 -2.03; O -2.14 2.51 0.56; O -0.49 2.54 -2.16; In 2.83 -1.93 -0.17; In 0.93 -1.13 3.16", "imaginary_wavenumber_cm⁻¹": 328, "over_the_lowest_site_eV": {"r²SCAN": 1.45, "HSE06": 1.55, "DD-PBE0": 1.58, "HISS": 1.72, "HSE06, relaxed": 1.56}, "prefactor_from_r²SCAN's_lowest_site_THz": {"100 °C": 200.0, "200 °C": 120.0, "300 °C": 84.0, "400 °C": 66.0}, "share_of_the_network's_resistance_in_r²SCAN": {"100 °C": "7%", "400 °C": "11%"}}, {"step": "the proton moves to another O, with its O–H bond whole at the top", "top": "a saddle", "sites": ["In4", "In2Ga"], "H_moves_Å": 2.83, "film's_change": {"furthest_move": "O by 0.43 Å", "bonds_made": "1 In–O"}, "hydrogen": [{"nearest_O_Å": 0.957, "next_O_Å": 2.3, "between_those_O_Å": 2.78, "nearest_O's_metals": "Ga at 1.85 Å (4 O), In at 2.07 Å (6 O)", "Bader_charge_e": 0.55}], "atoms_within_3.5_Å_of_the_moving_H_xyz": "H 0.00 0.00 0.00; O 0.14 -0.77 -0.55; O -0.10 1.90 -1.29; Ga 1.78 -1.55 -0.22; In 0.28 2.26 0.71; In -1.66 -1.78 -0.63; O -1.48 -1.00 1.78; O 0.78 1.20 2.47; O 2.91 -0.20 0.15; O -2.83 -0.01 -0.75; Zn -1.92 1.52 -1.82; O -1.75 2.35 1.04; O 1.39 -2.59 1.28; In 0.02 -0.53 3.28; In -2.88 0.50 1.59; O 1.76 0.08 -2.90; Ga 0.63 1.63 -3.02", "imaginary_wavenumber_cm⁻¹": 589, "over_the_lowest_site_eV": {"r²SCAN": 1.46, "HSE06": 1.43, "DD-PBE0": 1.44, "HISS": 1.49, "HSE06, relaxed": 1.42}, "prefactor_from_r²SCAN's_lowest_site_THz": {"100 °C": 14.0, "200 °C": 16.0, "300 °C": 18.0, "400 °C": 19.0}, "share_of_the_network's_resistance_in_r²SCAN": {"100 °C": "0%", "400 °C": "2%"}, "sets_the_barrier_in": ["HISS"]}], "long-range_barrier_eV": {"r²SCAN": 1.34, "HSE06": 1.38, "DD-PBE0": 1.41, "HISS": 1.49, "HSE06, relaxed": 1.38}, "its_range_across_methods": {"eV": 0.16, "percent_of_their_mean": 11}, "that_barrier_plus_the_lowest_site's_formation_energy_eV": {"r²SCAN": 0.12, "HSE06": 0.29, "DD-PBE0": 0.69, "HISS": 0.63, "HSE06, relaxed": 0.32}, "level_(+1/−1)_between_the_lowest_forms,_with_H⁻_alone_at_−1,_from_the_conduction_edge_eV": {"r²SCAN": 1.11, "HSE06": 0.98, "DD-PBE0": 0.58, "HISS": 0.68, "HSE06, relaxed": 0.94}, "that_level_with_the_lower_of_H⁻_and_a_hydroxyl_beside_two_trapped_electrons_eV": {"r²SCAN": 0.92, "HSE06": 0.79, "DD-PBE0": 0.38, "HISS": 0.46, "HSE06, relaxed": 0.75}, "methods_agree_on_that_one's_sign": true, "note_on_it": "In r²SCAN it rests on a shallow trap, whose electrons the band may take in a larger cell.", "diffusivity": {"100 °C": {"log10_of_D_in_cm²/s": {"r²SCAN": -18.4, "HSE06": -17.9, "DD-PBE0": -18.2, "HISS": -19.5, "HSE06, relaxed": -17.8}, "range_in_decades": 1.6, "log10_of_D_at_the_edge": "the same", "proton's_over_deuteron's_in_r²SCAN": 1.7}, "200 °C": {"log10_of_D_in_cm²/s": {"r²SCAN": -14.7, "HSE06": -14.2, "DD-PBE0": -14.5, "HISS": -15.4, "HSE06, relaxed": -14.2}, "range_in_decades": 1.2, "log10_of_D_at_the_edge": "the same", "proton's_over_deuteron's_in_r²SCAN": 1.7}, "300 °C": {"log10_of_D_in_cm²/s": {"r²SCAN": -12.3, "HSE06": -11.9, "DD-PBE0": -12.1, "HISS": -12.9, "HSE06, relaxed": -11.9}, "range_in_decades": 0.9, "log10_of_D_at_the_edge": "the same", "proton's_over_deuteron's_in_r²SCAN": 1.7}, "400 °C": {"log10_of_D_in_cm²/s": {"r²SCAN": -10.7, "HSE06": -10.4, "DD-PBE0": -10.5, "HISS": -11.1, "HSE06, relaxed": -10.4}, "range_in_decades": 0.7, "log10_of_D_at_the_edge": "the same", "proton's_over_deuteron's_in_r²SCAN": 1.6}}, "Arrhenius_fit_of_D": {"activation_energy_eV": {"r²SCAN": 1.28, "HSE06": 1.25, "DD-PBE0": 1.29, "HISS": 1.4, "HSE06, relaxed": 1.25}, "log10_of_D0_in_cm²/s": {"r²SCAN": -1.1, "HSE06": -0.9, "DD-PBE0": -0.8, "HISS": -0.6, "HSE06, relaxed": -1.0}}, "notes": ["The defect was undone at 77 minima of charge +1, and gains of up to 0.23 eV were added back at 11 of all 334."], "run_times": ["rough r²SCAN relaxations of a search, in our DFT code (168 atoms): 35 s on 4 vCPUs (AMD EPYC).", "rough r²SCAN searches for saddles, from guesses or nudged elastic bands, with their descents, in our DFT code, 116 runs (169 atoms): 33 to 154 s each on one H200.", "rough r²SCAN relaxations of a search, in our DFT code, 80 runs (168 atoms): 7 to 23 s each on one H200.", "rough r²SCAN searches for saddles, from guesses or nudged elastic bands, with their descents, in our DFT code, 4 runs (169 atoms): 68 to 102 s each on one H100.", "rough r²SCAN nudged elastic bands with twice the images, and their saddles and descents, in our DFT code (169 atoms): 58 s on one H200.", "rough r²SCAN relaxations of a search, in our DFT code, 2 runs (168 atoms): 10 to 13 s each on one H100.", "rough r²SCAN searches for saddles, from guesses or nudged elastic bands, with their descents, in our DFT code, 15 runs (169 atoms): 157 to 1,530 s each on 8 vCPUs (AMD EPYC, Intel Xeon).", "r²SCAN relaxation and single point, in our DFT code, 6 runs (169 atoms): 12 to 14 s each on one H200.", "single points in HSE06, DD-PBE0, HISS, with the search for lower states, in our DFT code, 14 runs (169 atoms): 38 to 60 s each on one H200.", "HSE06 relaxation and single point, in our DFT code, 6 runs (169 atoms): 20 to 26 s each on one H200.", "the whole cell's rough r²SCAN force constants, by finite differences, in our DFT code, 14 runs (169 atoms): 123 to 155 s each on one H200.", "r²SCAN saddle search and single point, in our DFT code, 8 runs (169 atoms): 15 to 23 s each on one H200.", "HSE06 saddle search and single point, in our DFT code, 8 runs (169 atoms): 28 to 34 s each on one H200.", "the molecule H₂ in each method, in our DFT code (2 atoms): 50 s on one H200.", "r²SCAN saddle search and single point, in our DFT code, 2 runs (169 atoms): 347 to 832 s each on 8 vCPUs (Intel Xeon).", "single points in HSE06, DD-PBE0, HISS, with the search for lower states, in our DFT code, 2 runs (169 atoms): 44 to 47 s each on one H100.", "HSE06 saddle search and single point, in our DFT code, 2 runs (169 atoms): 37 s each on one H100.", "the whole cell's rough r²SCAN force constants, by finite differences, in our DFT code, 2 runs (169 atoms): 142 to 168 s each on one H100."]}